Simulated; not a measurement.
{"formula": "YbP2N4", "space_group": "Cc", "property": "magnetic ground state among collinear orders", "method": {"name": "r²SCAN", "program": "dft", "known_error": "On compounds of Ce, Yb and the actinides in our tests, it told rightly whether a magnet has a net moment or is an antiferromagnet in 29 of 41, and gave moments to 30 of 43 that have no magnetic order. Its competing phases and elements may have used any of our builds. Put on one zero, their energies agreed within 0.13 meV per atom in nine of ten, but about one magnetic run in fifty ended in another state."}, "notes": ["The values leave out spin–orbit coupling.", "r²SCAN binds trivalent Yb too weakly, by about 0.6 eV for each Yb atom beyond its usual error, and divalent YbCl₂ by 0.4, in our tests against measurement.", "r²SCAN puts ytterbium's filled 4f states too high, so the real gap may be much wider than r²SCAN's.", "With spin–orbit coupling a gap in r²SCAN is usually too narrow, so it needn't be nearer the real one than the gap without."], "structure": {"cell": {"a": 6.844, "b": 11.388, "c": 5.325, "beta": 128.93}, "sites": [["Yb", "4a", 0, 0.1287, 0], ["P", "4a", 0.0138, 0.4779, 0.121], ["P", "4a", 0.3074, 0.186, 0.7774], ["N", "4a", 0.0237, 0.2346, 0.581], ["N", "4a", 0.1883, 0.4924, 0.0103], ["N", "4a", 0.2694, 0.0609, 0.896], ["N", "4a", 0.4004, 0.1587, 0.5579]], "relaxed_in": "r²SCAN", "starting_structure": "a guess, made by putting other elements into another crystal's structure, and relaxing or resizing it with learned potentials"}, "values": {"magnetic_order": "none", "kind_of_order_is_decided_in_this_method": true, "net_moment_μB_per_formula_unit": 0.0}, "ground_state": {"method": "r²SCAN", "program": "dft", "energy_above_hull_meV_per_atom": 0}, "notes_on_the_results": {"notes": ["No moments survive from a start with parallel spins."]}}